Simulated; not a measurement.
{"title": "A matched pair for the selective deposition of HfO₂: Hf(NMe₂)₄, with IiPr as the inhibitor, on W(110) and on Si₃N₄", "precursor": "Hf(NMe₂)₄ [tetrakis(dimethylamido)hafnium]", "inhibitor": "IiPr [1,3-diisopropylimidazol-2-ylidene]", "series": ["Selective deposition: Hf(NMe₂)₄ [tetrakis(dimethylamido)hafnium], after each inhibitor, on two surfaces. The first is bare W(110), and the second is amorphous Si₃N₄ with 4.3 NH₂ and 4.3 NH per nm²"], "method": "Plane-wave PAW DFT, on periodic slabs. Learned potentials quenched any glass and proposed the poses and paths, and r²SCAN+rVV10 refined the lowest, so it gives the structures, bond lengths and charges. The other functionals' energies are single points on those structures, with hybrids only where the slab has a gap. A lower pose or path may exist, and only a few sorts of first reaction were searched. On a layer those were up to three sorts at what is left of the surface, and one attack on the inhibitor.", "known_errors": "Such calculations failed our test of whether they predict a measured selectivity. A kinetic rule, which we fixed beforehand, turned their energies into a call of growth on one surface, on the other, or with no selectivity. It was right for 22 of 50 published cases (44%), where always saying “no selectivity” is right for 25. Of the 25 selective cases it got 6 and had 3 backwards, and it called 9 of the other 25 selective. Where all the functionals agreed it was right for 19 of 38. On 24 further cases it got 11, as does that same guess. This tests the slabs, the energies and that rule together, and says nothing of any one energy's accuracy. The simpler comparisons of rates that are given here weren't tested themselves, and neither they nor the methods' agreement should be read as a forecast of whether or where a film grows. Each surface is one small, ideal patch, which is taken to stay as it is. A rate is that of the most reactive site that was found, however scarce, so a face with few such sites can seem as reactive as one with many. Steps, grain boundaries, dirt, later reactions, the precursor's decomposition in the gas and the growth of nuclei are left out, so a ratio of first steps' rates isn't a film's selectivity. This method's transition states missed our check against measurements: r²SCAN+rVV10 put 18 of 19, mostly of small molecules on silicon and metals, lower against the gas than experiments do, and was off by 0.38 eV on average (76% of their mean size, or 3.7 decades in a rate at 250 °C), and rev-vdW-DF2 by 0.30 eV (59%). A second check judged r²SCAN+rVV10's mean errors by pass marks that we fixed beforehand. Its measurements are mostly of small molecules, and its desorptions mostly of weakly bound ones, near 200 K. The 55 free-energy barriers to desorption from metals were 22% off, mostly too high, which passes, but is no better than guessing one value for all (rev-vdW-DF2 was 30% off, mostly too low, and misses). Without Au and Ag r²SCAN+rVV10's error is 32%, which would miss. The 31 on bare oxides and graphite were 18% off, which passes (rev-vdW-DF2 was 29% off, and misses). The 20 prefactors of desorption were 1.5 decades off, mostly too high, which only just passes, but is no better than guessing one value for all. The 16 free-energy barriers to a first reaction on metals were 26% off, mostly too low, which misses (rev-vdW-DF2 was 26% off, mostly too low, and misses). The 14 free-energy barriers to a layer's decomposition on metals were 51% off, mostly too high, which misses, and is no better than guessing one value for all (rev-vdW-DF2 was 50% off, and misses). The worst was four times too high, in a perfect layer that left its fragments no free site, and 3 more layers gave no value. The 10 chances that a precursor reacts at a collision were 4.2 decades off, too high in 8, which misses, and is no better than guessing one value for all (rev-vdW-DF2 was 4.0 decades off, too high in 8, and misses). About half of those references are our estimates from the dose that saturates a face, whereas the calculation is for its best site. The 12 chances that H₂ or CH₄ reacts at a collision with a metal were 1.6 decades off, too high in 12, which passes (rev-vdW-DF2 was 1.0 decades off, too high in 10, and passes). The 43 full layers' densities were 27% off, which misses. On metals the outcome was right for 42 of 43 molecules that react on heating, and 18 of 27 that leave whole, which misses. Another 5 of its slowest cases hadn't ended. No rate was checked for a precursor of Mo, Ru or Hf, on a native oxide, or for any precursor on a layer. The Si₃N₄ slab isn't in its lowest form. The values here count from the slab as it was prepared, unless they say otherwise.", "definitions": "Energies are electronic ones, in eV, with no zero-point term. A binding energy, a top and a reaction energy count from the surface and the molecule apart, and are negative where they lie lower. A reaction's top is its highest saddle, or what stands in for one, and its products may lie higher still. Its barrier is that top above the whole molecule's bound state, as it's given. No barrier was searched between that state and the gas or a path's start, so the desorption barrier is taken as the binding's size. A reaction's values are those of the site where its path was followed, and its product may lie lower at another. A table of the fastest reaction's rates takes each method's own fastest at each temperature. But on a layer each reaction's way in from the gas was followed too, and gives the top where it's the harder step. A star marks what is bound to the surface, and ·H a molecule or ligand that has taken up a hydrogen.", "rates": {"about": "Rates are by transition-state theory, from each named method's energies on r²SCAN+rVV10's structures, with a value for each temperature. The spread is the range of the methods' logarithms. rev-vdW-DF2 and optB88-vdW are close kin, so their agreement shows little. Gases are ideal, with their translation, rigid rotation, symmetry number and spin. Calculated vibrations are r²SCAN+rVV10's harmonic ones, of the whole molecule and of the surface's light atoms that it engages. A small imaginary one counts as real, and any under 50 cm⁻¹ is raised to that. Estimated vibrations come from a rule of ours, which turns a gas's rigid motions into soft vibrations and is fitted to calculated ones, so their prefactors are only typical ones. On 919 calculated states, most of them outside that fit, it misses the free energy's thermal part by 12% on average (about 13-fold in a rate at 280 °C), and by far more with bulky ligands, so it's shifted to match a like calculated state where there is one. For a bulky precursor that is bonded or reacting on an insulator's layer, that shift instead comes from fits of ours to how tightly its structure is held, made on about 4,000 calculated states. With each face left out in turn, they miss those states' thermal part by 5% on average (about threefold in a rate at 250 °C). They're less sure in the most crowded states, and at a top that is no saddle. On a conductor's layer the same fits are used, and are less sure, since they were made on insulators. They're corrected there by half of their mean miss on the clean face, for that precursor or else for others. Every site is taken to cover 0.2 nm², to match the calculated one, to ignore its neighbours and to trap each molecule that strikes it while it's empty. Desorption follows from that by detailed balance. “At once” marks a constant over kT/h, about 10¹³ s⁻¹, where this theory fails and no spread is given. A reaction's rate is how fast an unreacted site is converted for good, if that were its only reaction. A product can fall back until its by-product leaves, or until a further step uses it up, which is assumed to take a second. Only the time that a site spends unreacted is counted, so a rate can exceed that step's. An H atom that splits off an arriving molecule on a metal is assumed not to return. The rate includes the wait for a molecule, so it can't exceed the collisions, and methods that all reach that limit may still differ on the barrier. Tunnelling, other conformers and a weakly bound molecule's free gliding are left out, so the spread isn't the whole error. These are single steps on an ideal face, and not rates of growth.", "celsius": [150, 250, 350], "pressures_Pa": {"precursor": 10, "inhibitor": 100}}, "surfaces": {"W(110)": {"is": "bare W(110)", "work_function_eV": {"r²SCAN+rVV10": 4.99}}, "Si₃N₄": {"is": "amorphous Si₃N₄ with 4.3 NH₂ and 4.3 NH per nm²", "note": "This is one patch of 1.2 nm² of one glass, whose sites differ from each other and from other patches'. Its top has tetrahedra that share an edge, which may be unusually reactive.", "slab's_band_edges_from_the_vacuum_eV": {"r²SCAN+rVV10": {"highest_filled": -4.53, "lowest_empty": -0.76}, "HSE06-D3(BJ)": {"highest_filled": -5.15, "lowest_empty": -0.75}}}}, "precursor_on_the_clean_surfaces": {"W(110)": {"cell": "1.13 nm², 64 atoms before the gas, 3×3 k-points and 510 eV", "whole_molecule": {"held_by": "3 bonds between its Hf and the face's W and 3 bonds between its N and the face's W", "shortest_distances_Å": {"its Hf to the face's W": 2.97, "its N to the face's W": 2.3}, "its_most_stretched_bond": "Hf–N, by 7%", "bader_charge_of_the_bound_molecule_e": -0.37, "binding_energy_eV": {"r²SCAN+rVV10": -4.02, "rev-vdW-DF2": -3.41, "optB88-vdW": -3.36, "spread": "0.66 eV (16%)"}, "vibrations": "calculated", "desorption": {"log10_prefactor_per_second_at_250_C": 23.8, "log10_rate_constant_per_second": {"r²SCAN+rVV10": [-23.7, -14.6, -8.5], "rev-vdW-DF2": [-16.6, -8.8, -3.6], "optB88-vdW": [-15.9, -8.3, -3.2], "spread": [7.8, 6.3, 5.3]}}}, "fastest_reaction_by_r²SCAN+rVV10_at_250_C": {"equation": "Hf(NMe₂)₄ → C₈H₂₃HfN₄* + H*, by C–H scission", "sort": "scission of one of its C–H bonds", "lengths_at_its_top_Å": {"C–H, parting": 1.48}, "bader_charge_of_the_gas's_atoms_at_its_end_e": -1.24, "barrier_eV": {"r²SCAN+rVV10": 0.4, "rev-vdW-DF2": 0.37, "optB88-vdW": 0.44, "spread": "0.07 eV (18%)"}, "top_eV": {"r²SCAN+rVV10": -3.62, "rev-vdW-DF2": -3.04, "optB88-vdW": -2.92, "spread": "0.70 eV (19%)"}, "reaction_energy_eV": {"r²SCAN+rVV10": -4.89, "rev-vdW-DF2": -4.13, "optB88-vdW": -3.96, "spread": "0.93 eV (19%)"}, "vibrations": "calculated", "log10_prefactor_per_second_at_250_C": 13.2}, "log10_rate_of_the_fastest_reaction_per_site_per_second": {"r²SCAN+rVV10": [4.1, 4.1, 4.0], "rev-vdW-DF2": [4.1, 4.1, 4.0], "optB88-vdW": [4.1, 4.1, 4.0], "spread": [0.0, 0.0, 0.0]}, "other_reactions": [{"equation": "Hf(NMe₂)₄ → Hf(NMe₂)₃* + NMe₂*", "doubts": ["Some of these results are doubtful; see the notes after them."], "r²SCAN+rVV10": {"reaction_energy_eV": -4.24}, "notes_on_the_results": {"doubts": ["At 250 °C its product mostly falls back.", "One of its bonds parts where no saddle was located, so its saddle is that of another stage."]}}]}, "Si₃N₄": {"cell": "1.16 nm², 105 atoms before the gas, 1×1 k-points and 510 eV", "doubts": ["Some of these results are doubtful; see the notes after them."], "whole_molecule": {"held_by": "1 bond between its N and the face's Si and 2 bonds between its Hf and the face's N", "shortest_distances_Å": {"its N to the face's Si": 1.94, "its Hf to the face's N": 2.43}, "its_most_stretched_bond": "Hf–N, by 20%", "bader_charge_of_the_bound_molecule_e": -0.08, "binding_energy_eV": {"r²SCAN+rVV10": -1.25, "rev-vdW-DF2": -0.98, "optB88-vdW": -1.29, "HSE06-D3(BJ)": -1.34, "ωB97M-V": -1.46, "spread": "0.48 eV (38%)"}, "vibrations": "calculated", "desorption": {"log10_prefactor_per_second_at_250_C": 23.6, "log10_rate_constant_per_second": {"r²SCAN+rVV10": [10.5, 13.0, "at once"], "rev-vdW-DF2": ["at once", "at once", "at once"], "optB88-vdW": [9.9, 12.6, "at once"], "HSE06-D3(BJ)": [9.3, 12.1, "at once"], "ωB97M-V": [7.9, 10.9, 13.0]}}}, "fastest_reaction_by_r²SCAN+rVV10_at_250_C": {"equation": "N–H* + Hf(NMe₂)₄ → N–Hf(NMe₂)₃* + HNMe₂", "doubts": ["Some of these results are doubtful; see the notes after them."], "sort": "exchange of its NMe₂ with the face's N–H", "lengths_at_its_top_Å": {"N–H, parting": 1.32, "H–N, forming": 1.27, "Hf–N, forming": 2.56}, "barrier_eV": {"r²SCAN+rVV10": 0.34, "rev-vdW-DF2": 0.35, "optB88-vdW": 0.35, "HSE06-D3(BJ)": 0.41, "ωB97M-V": 0.47, "spread": "0.13 eV (38%)"}, "top_eV": {"r²SCAN+rVV10": -0.91, "rev-vdW-DF2": -0.63, "optB88-vdW": -0.94, "HSE06-D3(BJ)": -0.93, "ωB97M-V": -0.99, "spread": "0.36 eV (40%)"}, "reaction_energy_with_the_by_product_in_the_gas_eV": {"r²SCAN+rVV10": -0.33, "rev-vdW-DF2": -0.21, "optB88-vdW": -0.4, "HSE06-D3(BJ)": -0.52, "ωB97M-V": -0.39, "spread": "0.31 eV (94%)"}, "the_same_with_the_product_settled_to_a_lower_form_which_the_rates_do_not_use_eV": {"r²SCAN+rVV10": -1.11, "rev-vdW-DF2": -0.92, "optB88-vdW": -1.14, "HSE06-D3(BJ)": -1.28, "ωB97M-V": -1.27, "spread": "0.36 eV (32%)"}, "desorption_barrier_of_the_by_product_eV": {"r²SCAN+rVV10": 0.65, "rev-vdW-DF2": 0.51, "optB88-vdW": 0.64, "HSE06-D3(BJ)": 0.53, "ωB97M-V": 0.73, "spread": "0.22 eV (34%)"}, "vibrations": "calculated", "log10_prefactor_per_second_at_250_C": 13.1, "notes_on_the_results": {"doubts": ["A neighbouring proton served, and at the path's end its group hasn't got the reacting group's own in return.", "On its path the molecule comes near its periodic image, so the values include that contact."]}}, "log10_rate_of_the_fastest_reaction_per_site_per_second": {"r²SCAN+rVV10": [3.3, 1.8, 0.5], "rev-vdW-DF2": [0.6, -0.8, -1.7], "optB88-vdW": [3.8, 2.1, 0.8], "HSE06-D3(BJ)": [3.8, 2.1, 0.7], "ωB97M-V": [3.9, 2.6, 1.1], "spread": [3.3, 3.4, 2.8]}, "other_reactions": [{"equation": "Hf(NMe₂)₄ → HfC₈H₂₄N₄*, with new covalent bonds, with further changes of bonds", "doubts": ["Some of these results are doubtful; see the notes after them."], "r²SCAN+rVV10": {"reaction_energy_eV": -2.14}, "notes_on_the_results": {"doubts": ["Bonds other than its own changed too, and the energies include that.", "Its reaction energy is that of a lower form of the product, to which no way was calculated."]}}], "notes_on_the_results": {"doubts": ["The bound molecule has a bond far longer than in the gas (Hf–N, by 20%), so it's only loosely called whole."]}}}, "inhibitor_on_the_clean_surfaces": {"W(110)": {"cell": "1.13 nm², 64 atoms before the gas, 3×3 k-points and 510 eV", "whole_molecule": {"held_by": "7 bonds between its C and the face's W and 2 bonds between its N and the face's W", "shortest_distances_Å": {"its C to the face's W": 2.13, "its N to the face's W": 2.12}, "its_most_stretched_bond": "C–N, by 8%", "bader_charge_of_the_bound_molecule_e": -1.22, "binding_energy_eV": {"r²SCAN+rVV10": -4.06, "rev-vdW-DF2": -3.54, "optB88-vdW": -3.38, "spread": "0.68 eV (17%)"}, "vibrations": "calculated", "desorption": {"log10_prefactor_per_second_at_250_C": 20.0, "log10_rate_constant_per_second": {"r²SCAN+rVV10": [-28.5, -19.2, -12.9], "rev-vdW-DF2": [-22.3, -14.2, -8.7], "optB88-vdW": [-20.4, -12.7, -7.4], "spread": [8.1, 6.5, 5.5]}}}, "fastest_reaction_by_r²SCAN+rVV10_at_250_C": {"equation": "IiPr → C₉H₁₅N₂* + H*, by C–H scission", "sort": "scission of one of its C–H bonds", "lengths_at_its_top_Å": {"C–H, parting": 1.46}, "bader_charge_of_the_gas's_atoms_at_its_end_e": -2.03, "barrier_eV": {"r²SCAN+rVV10": 0.52, "rev-vdW-DF2": 0.51, "optB88-vdW": 0.59, "spread": "0.08 eV (15%)"}, "top_eV": {"r²SCAN+rVV10": -3.53, "rev-vdW-DF2": -3.03, "optB88-vdW": -2.79, "spread": "0.74 eV (21%)"}, "reaction_energy_eV": {"r²SCAN+rVV10": -4.52, "rev-vdW-DF2": -3.93, "optB88-vdW": -3.73, "spread": "0.79 eV (17%)"}, "vibrations": "calculated", "log10_prefactor_per_second_at_250_C": 12.6}, "log10_rate_of_the_fastest_reaction_per_site_per_second": {"r²SCAN+rVV10": [5.3, 5.3, 5.2], "rev-vdW-DF2": [5.3, 5.3, 5.2], "optB88-vdW": [5.3, 5.3, 5.2], "spread": [0.0, 0.0, 0.0]}}, "Si₃N₄": {"cell": "2.33 nm², 210 atoms before the gas, 1×1 k-points and 510 eV", "whole_molecule": {"held_by": "2 hydrogen bonds between its C and the face's H", "shortest_distances_Å": {"its C to the face's H": 2.12}, "bader_charge_of_the_bound_molecule_e": 0.03, "binding_energy_eV": {"r²SCAN+rVV10": -1.09, "rev-vdW-DF2": -1.04, "optB88-vdW": -1.28, "HSE06-D3(BJ)": -1.21, "ωB97M-V": -1.16, "spread": "0.24 eV (22%)"}, "vibrations": "calculated", "desorption": {"log10_prefactor_per_second_at_250_C": 17.6, "log10_rate_constant_per_second": {"r²SCAN+rVV10": [6.0, 8.2, 9.7], "rev-vdW-DF2": [6.5, 8.7, 10.1], "optB88-vdW": [3.6, 6.3, 8.1], "HSE06-D3(BJ)": [4.5, 7.0, 8.7], "ωB97M-V": [5.1, 7.5, 9.1], "spread": [2.9, 2.4, 2.0]}}}, "fastest_reaction_by_r²SCAN+rVV10_at_250_C": {"equation": "N–H* + IiPr → N* and (IiPr·H)*", "doubts": ["Some of these results are doubtful; see the notes after them."], "sort": "protonation of its carbene by the face's N–H", "lengths_at_its_top_Å": {"N–H, parting": 1.39, "H–C, forming": 1.35}, "bader_charge_of_the_gas's_atoms_at_its_end_e": 0.57, "barrier_eV": {"r²SCAN+rVV10": 0.46, "rev-vdW-DF2": 0.48, "optB88-vdW": 0.48, "HSE06-D3(BJ)": 0.53, "ωB97M-V": 0.59, "spread": "0.13 eV (28%)"}, "top_eV": {"r²SCAN+rVV10": -0.63, "rev-vdW-DF2": -0.56, "optB88-vdW": -0.8, "HSE06-D3(BJ)": -0.68, "ωB97M-V": -0.57, "spread": "0.24 eV (38%)"}, "reaction_energy_eV": {"r²SCAN+rVV10": -0.82, "rev-vdW-DF2": -0.75, "optB88-vdW": -1.01, "HSE06-D3(BJ)": -0.86, "ωB97M-V": -0.84, "spread": "0.26 eV (32%)"}, "vibrations": "calculated", "log10_prefactor_per_second_at_250_C": 12.3, "notes_on_the_results": {"doubts": ["By r²SCAN+rVV10 at 250 °C its product mostly falls back, so its rate rests on the assumed further step, and would be higher if that is quicker."]}}, "log10_rate_of_the_fastest_reaction_per_site_per_second": {"r²SCAN+rVV10": [-4.8, -6.3, -7.4], "rev-vdW-DF2": [-5.6, -7.0, -8.0], "optB88-vdW": [-4.1, -4.5, -5.8], "HSE06-D3(BJ)": [-5.1, -5.9, -7.0], "ωB97M-V": [-4.9, -6.1, -7.2], "spread": [1.5, 2.5, 2.2]}}}, "inhibitor_layers": {"W(110)": {"form": "a layer of C₉H₁₅N₂ from IiPr, held by C–W and N–W bonds (IiPr → C₉H₁₅N₂* + ½ H₂)", "molecules_in_the_cell": 2, "molecules_per_nm2": 1.3, "height_Å": 4.9, "bonds_to_the_face": {"N–W": {"for_each_molecule": 2.0, "mean_Å": 2.13}, "C–W": {"for_each_molecule": 8.0, "mean_Å": 2.37}}, "share_of_the_face_hidden_from_above": 0.71, "widest_opening_from_above_Å": 3.4, "widest_opening_with_one_missing_Å": 6.7, "energy_of_adding_the_first_eV": {"r²SCAN+rVV10": -3.84, "rev-vdW-DF2": -3.42, "optB88-vdW": -3.24, "spread": "0.60 eV (16%)"}}, "Si₃N₄": {"no_layer": "No layer was built, since by r²SCAN+rVV10 the whole molecule leaves within a second even at 100 °C, and no reaction that was found would leave a lasting product within an hour at 1 kPa and up to 400 °C."}}, "precursor_on_a_full_layer": {"W(110)": {"cell": "1.48 nm², with 136 atoms in the slab and its layer, 2×2 k-points and a cutoff of 510 eV", "whole_molecule": {"held_by": "no bond or hydrogen bond, going by distances", "shortest_distances_Å": {"its H to the face's W": 2.46}, "height_of_its_Hf_above_the_undisturbed_layer's_highest_heavy_atom_Å": 2.0, "bader_charge_of_the_bound_molecule_e": -0.05, "binding_energy_eV": {"r²SCAN+rVV10": -1.11, "rev-vdW-DF2": -0.93, "optB88-vdW": -1.25, "spread": "0.32 eV (29%)"}, "vibrations": "estimated", "desorption": {"log10_prefactor_per_second_at_250_C": 19.1, "log10_rate_constant_per_second": {"r²SCAN+rVV10": [7.2, 9.5, 11.0], "rev-vdW-DF2": [9.4, 11.3, 12.5], "optB88-vdW": [5.6, 8.2, 9.9], "spread": [3.8, 3.1, 2.6]}}}, "fastest_reaction_by_r²SCAN+rVV10_at_250_C": {"equation": "Hf(NMe₂)₄ → C₈H₂₃HfN₄* + H*, by C–H scission", "doubts": ["Some of these results are doubtful; see the notes after them."], "sort": "scission of one of its C–H bonds", "lengths_at_its_top_Å": {"C–H, parting": 1.5}, "barrier_eV": {"r²SCAN+rVV10": 0.65, "rev-vdW-DF2": 0.67, "optB88-vdW": 0.73, "spread": "0.08 eV (12%)"}, "top_eV": {"r²SCAN+rVV10": -0.46, "rev-vdW-DF2": -0.26, "optB88-vdW": -0.52, "spread": "0.26 eV (57%)"}, "reaction_energy_eV": {"r²SCAN+rVV10": -1.89, "rev-vdW-DF2": -1.39, "optB88-vdW": -1.52, "spread": "0.50 eV (26%)"}, "vibrations": "estimated", "log10_prefactor_per_second_at_250_C": 11.7, "notes_on_the_results": {"doubts": ["By r²SCAN+rVV10 at 250 °C its H could return within a second, so its rate holds only if that H is carried off."]}}, "log10_rate_of_the_fastest_reaction_per_site_per_second": {"r²SCAN+rVV10": [3.0, 1.8, 0.9], "rev-vdW-DF2": [0.7, -0.1, -0.6], "optB88-vdW": [3.6, 2.3, 1.4], "spread": [2.9, 2.4, 2.0]}, "notes_on_the_results": {"doubts": ["The search met a form of the layer that lies 0.15 eV below the one that it was given, and its energies count from that."]}}}, "precursor_on_a_layer_with_one_molecule_missing": {"W(110)": {"cell": "1.48 nm², with 110 atoms in the slab and its layer, 2×2 k-points and a cutoff of 510 eV", "not_searched": ["No further reaction was searched, since in the learned potential the precursor reacts freely with the face itself."], "whole_molecule": {"held_by": "bonding of its N to the face's W and bonding of its Hf to the face's W", "shortest_distances_Å": {"its N to the face's W": 2.23, "its Hf to the face's W": 3.06}, "height_of_its_Hf_above_the_undisturbed_layer's_highest_heavy_atom_Å": -0.8, "bader_charge_of_the_bound_molecule_e": -0.27, "binding_energy_eV": {"r²SCAN+rVV10": -2.89, "rev-vdW-DF2": -2.37, "optB88-vdW": -2.48, "spread": "0.52 eV (18%)"}, "vibrations": "estimated", "desorption": {"log10_prefactor_per_second_at_250_C": 24.2, "log10_rate_constant_per_second": {"r²SCAN+rVV10": [-9.7, -3.2, 1.2], "rev-vdW-DF2": [-3.5, 1.8, 5.4], "optB88-vdW": [-4.9, 0.7, 4.5], "spread": [6.2, 5.0, 4.2]}}}, "fastest_reaction_by_r²SCAN+rVV10_at_250_C": {"equation": "Hf(NMe₂)₄ → C₈H₂₃HfN₄* + H*, by C–H scission", "doubts": ["Some of these results are doubtful; see the notes after them."], "sort": "scission of one of its C–H bonds", "lengths_at_its_top_Å": {"C–H, parting": 1.45}, "barrier_eV": {"r²SCAN+rVV10": 0.35, "rev-vdW-DF2": 0.34, "optB88-vdW": 0.41, "spread": "0.07 eV (20%)"}, "top_eV": {"r²SCAN+rVV10": -2.54, "rev-vdW-DF2": -2.03, "optB88-vdW": -2.07, "spread": "0.51 eV (20%)"}, "reaction_energy_eV": {"r²SCAN+rVV10": -3.81, "rev-vdW-DF2": -3.12, "optB88-vdW": -3.07, "spread": "0.74 eV (19%)"}, "vibrations": "estimated", "log10_prefactor_per_second_at_250_C": 13.3, "notes_on_the_results": {"doubts": ["Its saddle wasn't followed down to the reactants and the products."]}}, "log10_rate_of_the_fastest_reaction_per_site_per_second": {"r²SCAN+rVV10": [4.1, 4.1, 4.0], "rev-vdW-DF2": [4.1, 4.1, 4.0], "optB88-vdW": [4.1, 4.1, 4.0], "spread": [0.0, 0.0, 0.0]}}}, "comparison": {"about": "These are calculated steps on ideal slabs, and no forecast of whether or where a film grows, even where the methods agree. A rule that we built on such steps called 22 of 50 published cases of selective deposition rightly (44%), where always saying “no selectivity” gets 25. What follows comes from the same states as the rates above. The precursor's uptake is how often an empty site gains it for at least a second. Where the bound molecule stays that long, every collision is assumed to count, less any that a calculated saddle before that state turns back. Otherwise it's the collisions times the chance of its likeliest reaction that leaves its central atom there. It has a range where a product can fall back or carry that atom off, or where the whole molecule, if it ignored its neighbours, would fill most sites but leaves within a second, as the further step that uses that state up takes a second or no time. Where r²SCAN+rVV10 has a by-product leave within that second, its calculated exit is the further step, and gives no range. By our own criterion the inhibitor stays where a lone molecule takes the layer's form within 100 s at 100 Pa, and then can't return to the gas within a second. A form that loses an H to a metal, or an acidic one to a bare metallic nitride's N or a metal's adsorbed O (whose hop to the metal is assumed), stays instead unless it's over 0.2 eV uphill in free energy, with that H adsorbed or gone as H₂ at 0.1 Pa, and always where we lack the H's energy. The layer is then taken to be complete, unless heat removes one of its molecules, or takes one over the top of a scission on a metal (other than a β hydrogen's), within a second, which may only thin it, and the precursor then has no rate. Nor has it where a form that wouldn't last crosses such a top, or loses one of two fragments other than H, sooner than it returns to the gas. Otherwise, where no form stays the surface is taken to be clean, though a few molecules may still break there, and where only another form does, whose layer wasn't calculated, the precursor has no rate. A layer is full by our own cut-off on what a further molecule gains, and a missing molecule's site is as it was before the inhibitor came. Further bonds, cross-links and reactions of a molecule's leftover ligands are left out, and only a few sorts of loss were searched. A form that has given off a by-product is assumed not to return, though on a hydroxylated oxide it might, by taking a neighbouring OH's proton.", "the_inhibitor's_fate": {"W(110)": {"note": "These leave out its decomposition, which has no calculated rate.", "r²SCAN+rVV10": ["stays unless it decomposes", "stays unless it decomposes", "stays unless it decomposes"], "rev-vdW-DF2": ["stays unless it decomposes", "stays unless it decomposes", "stays unless it decomposes"], "optB88-vdW": ["stays unless it decomposes", "stays unless it decomposes", "stays unless it decomposes"]}, "Si₃N₄": {"r²SCAN+rVV10": ["doesn't stay", "doesn't stay", "doesn't stay"], "rev-vdW-DF2": ["doesn't stay", "doesn't stay", "doesn't stay"], "optB88-vdW": ["doesn't stay", "doesn't stay", "doesn't stay"], "HSE06-D3(BJ)": ["doesn't stay", "doesn't stay", "doesn't stay"], "ωB97M-V": ["doesn't stay", "doesn't stay", "doesn't stay"]}}, "log10_of_the_precursor's_uptake_on_W(110)_over_that_on_Si₃N₄": {"without the inhibitor": {"r²SCAN+rVV10": [0.8, 2.3, 3.5], "rev-vdW-DF2": [3.5, 4.9, 5.8], "optB88-vdW": [0.3, 1.9, 3.3], "spread": [3.2, 3.0, 2.5]}}, "at_250_C": {"the inhibitor": "By r²SCAN+rVV10, on W(110) the inhibitor stays unless it decomposes, and on Si₃N₄ it doesn't stay. On W(110) one more molecule would still lower the free energy, by about 0.8 eV, so a real layer may be denser, and may block better. On W(110) no rate is given for the layer's loss by heat or H₂O.", "without the inhibitor": "By r²SCAN+rVV10, on W(110) the precursor binds by 4.0 eV and stays, and is assumed to be taken up at every collision, which is an upper limit, as any barrier on its way in is left out. On Si₃N₄ the precursor is taken up by reacting (N–H* + Hf(NMe₂)₄ → N–Hf(NMe₂)₃* + HNMe₂), at about 10^2 s⁻¹. Its calculated uptake is at least tenfold faster on W(110) by all 3 methods. It's over 1 s⁻¹ on both by r²SCAN+rVV10 and optB88-vdW."}}, "run_times": {"about": "Measured hours of all the calculations that this pair draws on, most of which other records share. A card is a GPU.", "programs": ["dft", "dft", "PET-MAD-S 1.6.0", "dft-python", "simple-dftd3 1.7"], "r²SCAN+rVV10": {"core_hours": 1077.74}, "rev-vdW-DF2": {"core_hours": 113.24}, "optB88-vdW": {"core_hours": 110.26}, "HSE06-D3(BJ)": {"core_hours": 12.95, "card_hours": 0.05}, "ωB97M-V": {"core_hours": 44.29, "card_hours": 0.11}, "searches, and other runs": {"core_hours": 267.51, "card_hours": 0.15}}}